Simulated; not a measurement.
{"formula": "ScTi2InN", "space_group": "P4/mmm", "property": "electric field gradients and quadrupole couplings", "method": {"name": "r²SCAN", "program": "dft", "known_error": "In our tests on 74 crystals, none a known magnet or with a U, 83 quadrupole couplings lay typically 10% from the measured ones, but small ones can be far off, and in four salts with nearly degenerate d orbitals Fe's Mössbauer splittings were mostly 1.6 to 3 times too large."}, "notes": ["The gradients are for atoms at rest. Vzz is the tensor's principal value of largest size. A coupling is the size of eQVzz/h, for the isotope's tabulated quadrupole moment Q (Stone, IAEA, INDC(NDS)-0833, 2021).", "Spin–orbit coupling is left out, which can move the gradients at and beside In. In our tests it moved some heavy elements' by next to nothing, and Bi's in Bi₂Se₃ by over half.", "The remaining notes are on the crystal's structure and ground state.", "r²SCAN can give a metal moments that are too large, or that the real one lacks, and can choose the wrong order."], "caution": "Some of these results are doubtful; see the notes after them.", "values": {"sites": {"Sc": {"Vzz_1e21_V_per_m2": -4.98, "asymmetry": 0.0, "isotope": "45Sc", "quadrupole_coupling_size_MHz": 26.5, "highest_NQR_line_MHz": 5.68}, "Ti": {"Vzz_1e21_V_per_m2": -8.1, "asymmetry": 0.12, "isotope": "49Ti", "quadrupole_coupling_size_MHz": 48.4, "highest_NQR_line_MHz": 10.3}, "In": {"Vzz_1e21_V_per_m2": 1.98, "asymmetry": 0.3, "Vzz_axis": "along c", "isotope": "115In", "quadrupole_coupling_size_MHz": 36.9, "highest_NQR_line_MHz": 6.1}, "N": {"Vzz_1e21_V_per_m2": 1.16, "asymmetry": 0.0, "isotope": "14N", "quadrupole_coupling_size_MHz": 0.572, "highest_NQR_line_MHz": 0.429}}}, "structure": {"cell": {"a": 4.184, "c": 4.487}, "sites": [["Sc", "1a", 0, 0, 0], ["Ti", "2e", 0, 0.5, 0.5], ["In", "1c", 0.5, 0.5, 0], ["N", "1b", 0, 0, 0.5]], "relaxed_in": "r²SCAN", "starting_structure": "a calculated one from the Alexandria database"}, "ground_state": {"method": "r²SCAN", "program": "dft", "energy_above_hull_meV_per_atom": 43, "magnetic_order": "antiferromagnetic"}, "notes_on_the_results": {"notes": ["By Löwdin's projections, In's p orbital along the axis of Vzz holds 0.97 electrons, and the two across it 0.96 each on average. These counts move charge from anions to cations, so they compare only between sites with like neighbours, and to about 0.03 electron. In our tests an imbalance of under 0.2 electron followed the gradient poorly.", "At Sc, Ti and N, a coarser mesh of k-points may change the gradient by up to a quarter, or by 0.04 × 10²¹ V/m² where it is small.", "The gradients are those of the magnetic state, whose order, uneven filling of the orbitals or slight distortion can give a site a gradient or an asymmetry that the structure's symmetry forbids. Where it makes a site's atoms differ, the largest is given. Vzz runs from +1.06 to +1.16 at N. An NQR line leaves out the hyperfine field of that order, which would split it."]}, "run_times": {"this_property": ["r²SCAN single point with electric field gradients, 2 runs (20 atoms, spin-polarised): 24 s (300 k-points) and 42 s (576 k-points) on 16 vCPUs (AMD EPYC).", "r²SCAN single point (20 atoms, 288 k-points, spin-polarised): 36 s on 16 vCPUs (AMD EPYC).", "Together these used 27 vCPU-minutes."]}}